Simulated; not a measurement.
{"formula": "Cs3CaV2O8", "space_group": "C2/m", "property": "band gap", "method": {"name": "HSE06, without phonons or spin–orbit coupling", "program": "dft", "known_error": "In our tests HSE06 and r²SCAN disagreed on which magnets are half-metals, as on Co₂MnSi and Co₂FeSi, and we have no test of one spin's gap against measurement."}, "notes": ["HSE06 exaggerates a metal's splitting of the spins, and can make a half-metal of one that really has no such gap, or no moments.", "The calculation keeps the crystal's symmetry, so it could miss a gap that needs orbitals or charges to order, or atoms to pair.", "The remaining notes are on the crystal's structure and ground state.", "r²SCAN can give a metal moments that are too large, or that the real one lacks, and can choose the wrong order."], "caution": "The crystal's structure or ground state is in some doubt; see the notes after the results.", "values": {"band_gap_eV": 0.0, "gap_of_one_spin_eV": 5.62, "sizes_of_the_largest_moments_within_atomic_spheres_μB": {"O": 0.25}}, "structure": {"cell": {"a": 10.659, "b": 6.219, "c": 8.23, "beta": 92.26}, "sites": [["Cs", "2a", 0, 0, 0], ["Cs", "4i", 0.3352, 0, 0.7072], ["Ca", "2c", 0, 0, 0.5], ["V", "4i", 0.3282, 0, 0.269], ["O", "4i", 0.1801, 0, 0.3421], ["O", "4i", 0.3183, 0, 0.063], ["O", "8j", 0.0909, 0.2731, 0.6676]], "relaxed_in": "r²SCAN", "starting_structure": "a calculated one from the Alexandria database"}, "ground_state": {"method": "r²SCAN", "program": "dft", "energy_above_hull_meV_per_atom": 63, "band_gap_eV": 0.0, "magnetic_order": "ferromagnetic", "kind_of_order_is_decided_in_this_method": false}, "notes_on_the_results": {"notes": ["It is a half-metal in HSE06: the majority spin has a gap of 5.62 eV, with the Fermi level about 0.9 eV above the gap's lower edge.", "In r²SCAN it is a half-metal too.", "The remaining notes are on the crystal's structure and ground state.", "The crystal's relaxation began in space group P-3m1 with 14 atoms in the primitive cell, and didn't keep that symmetry.", "The magnetic order is undecided, since the lowest states are too close to rank with confidence.", "The ground state's Fermi level lies about 0.2 eV below a gap of about 3.8 eV, with 1 hole between them for every 14 atoms. The crystal's carriers and moments are those of holes in its anions' p bands. A functional without exact exchange spreads such holes too far, and so can a hybrid on the same symmetric structure. A real crystal would probably trap them, on single anions or in bonds between two, and not be a magnetic metal."]}, "run_times": {"this_property": ["HSE06 single point with band energies (14 atoms, 64 k-points, bands at 9 k-points, spin-polarised): 96 s on 16 vCPUs (Intel Xeon).", "PBEsol+U single point (14 atoms, 16 k-points, spin-polarised): 15 s on 4 vCPUs (Intel Xeon).", "HSE06 single point (14 atoms, 64 k-points, spin-polarised): 57 s on 16 vCPUs (Intel Xeon).", "Together these used 42 vCPU-minutes."]}}